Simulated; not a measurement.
{"formula": "Zn3(BO3)(PO4)", "space_group": "Cm", "property": "Seebeck coefficient against doping and temperature", "of": {"carriers": "holes"}, "method": {"name": "Boltzmann equation at a constant relaxation time, on HSE06's bands with spin–orbit coupling, as our own script fitted them to its levels and r²SCAN's", "program": "The DFT code and BoltzTraP2 26.3.1"}, "notes": ["BoltzTraP2 interpolated the bands from 247 k-points that symmetry leaves distinct, and misses further points near the edges by about 1 meV.", "Each mass is that of one parabolic band with as many holes and the same conductivity or Seebeck coefficient.", "The values without an axis are for grains of all orientations side by side. In so low a symmetry the axes are the conductivity's principal ones, which are found anew at each doping and temperature.", "While one sign of carrier conducts, the coefficient depends on how the relaxation time changes with energy, and not on its length. The second set of values has scattering in proportion to the density of states, which in doped crystals missed measurements by more, nearly always falling short, and sometimes had the wrong sign.", "The highest power factor is sought among the dopings of 10¹⁷ to 10²¹ per cm³ that give the coefficient the carriers' own sign, and leave the Fermi level within 0.5 eV of the gap.", "Doping only moves the Fermi level in the static crystal's bands, which is crude at 10²¹ per cm³. Phonon drag and polarons are left out, and whether the crystal can be so doped or so heated isn't calculated.", "The remaining notes are on the crystal's structure and ground state.", "The gap in r²SCAN is typically 20 to 30% too narrow, by our tests."], "caution": "Some of these results are doubtful; see the notes after them.", "values": {"net_doping_per_cm3": [1e+18, 1e+19, 1e+20, 1e+21], "seebeck_coefficient_microvolt_per_K": {"300 K": [676, 478, 284, 108], "600 K": [751, 552, 354, 160], "900 K": [788, 589, 391, 194]}, "seebeck_coefficient_with_scattering_by_density_of_states_microvolt_per_K": {"300 K": [593, 395, 204, 49], "600 K": [694, 496, 299, 114], "900 K": [747, 549, 351, 158]}, "seebeck_coefficient_by_axis_microvolt_per_K": {"best conducting": {"300 K": [679, 481, 286, 109], "600 K": [745, 547, 349, 151], "900 K": [775, 576, 378, 177]}, "second": {"300 K": [667, 469, 276, 104], "600 K": [745, 546, 348, 154], "900 K": [781, 583, 384, 187]}, "third": {"300 K": [681, 483, 289, 117], "600 K": [782, 584, 387, 202], "900 K": [835, 637, 439, 246]}}, "conductivity_over_relaxation_time_1e18_per_ohm_m_s": {"300 K": [0.013, 0.13, 1.2, 9.9], "600 K": [0.0079, 0.078, 0.77, 6.5], "900 K": [0.0054, 0.054, 0.54, 4.7]}, "conductivity_over_relaxation_time_by_axis_1e18_per_ohm_m_s": {"best conducting": {"300 K": [0.022, 0.22, 2.2, 18], "600 K": [0.014, 0.14, 1.3, 11], "900 K": [0.009, 0.09, 0.88, 7.7]}, "second": {"300 K": [0.011, 0.11, 1.1, 8.0], "600 K": [0.0064, 0.064, 0.63, 5.2], "900 K": [0.0043, 0.043, 0.42, 3.7]}, "third": {"300 K": [0.0052, 0.051, 0.5, 4.0], "600 K": [0.0036, 0.036, 0.35, 3.2], "900 K": [0.003, 0.03, 0.3, 2.8]}}, "fermi_level_below_the_valence_band_top_eV": {"300 K": [-0.14, -0.08, -0.02, 0.07], "600 K": [-0.35, -0.23, -0.11, 0.03], "900 K": [-0.58, -0.4, -0.22, -0.03]}, "conductivity_mass_in_electron_masses": {"300 K": [2.2, 2.2, 2.3, 2.9], "600 K": [3.6, 3.6, 3.7, 4.3], "900 K": [5.2, 5.2, 5.3, 5.9]}, "seebeck_mass_in_electron_masses": {"300 K": [4.1, 4.1, 4.1, 4.0], "600 K": [3.7, 3.7, 3.6, 3.4], "900 K": [3.2, 3.2, 3.2, 3.0]}, "highest_power_factor_over_relaxation_time_1e10_W_per_m_K2_s": {"300 K": 14, "600 K": 17, "900 K": 18}, "doping_at_that_power_factor_per_cm3": {"300 K": 4e+20, "600 K": 7e+20, "900 K": 1e+21}, "seebeck_coefficient_at_that_power_factor_microvolt_per_K": {"300 K": 167, "600 K": 192, "900 K": 197}, "gap_of_these_bands_eV": 5.31}, "structure": {"cell": {"a": 9.727, "b": 12.738, "c": 4.891, "beta": 119.86}, "sites": [["Zn", "4b", 0, 0.1089, 0], ["Zn", "4b", 0.02, 0.363, 0.9976], ["Zn", "4b", 0.1911, 0.2493, 0.6926], ["B", "4b", 0.3603, 0.287, 0.3623], ["P", "2a", 0.1953, 0, 0.6937], ["P", "2a", 0.6498, 0, 0.6013], ["O", "2a", 0.0482, 0, 0.3604], ["O", "2a", 0.1471, 0, 0.95], ["O", "2a", 0.5678, 0, 0.2373], ["O", "2a", 0.8303, 0, 0.7387], ["O", "4b", 0.0996, 0.4003, 0.7034], ["O", "4b", 0.2087, 0.2825, 0.3156], ["O", "4b", 0.2918, 0.1005, 0.7286], ["O", "4b", 0.3864, 0.2798, 0.1091], ["O", "4b", 0.4886, 0.294, 0.6638]], "relaxed_in": "r²SCAN", "starting_structure": "a measured one from the Crystallography Open Database"}, "ground_state": {"method": "r²SCAN", "program": "dft", "energy_above_hull_meV_per_atom": 5, "magnetic_order": "none"}, "notes_on_the_results": {"notes": ["The bands are r²SCAN's, corrected by a fit to HSE06's own levels at 38 k-points. Near the edges the fit misses a point that is left out of it by about 3 meV, on average.", "The bands have a gap of 5.31 eV, against a gap of 3.95 eV in r²SCAN with spin–orbit coupling.", "Within 0.3 eV of their top, the valence bands have maxima at a point near k = (0.3, 0, 0.24) (2 valleys), at a point near k = (0.53, 0, −0.14) (2 valleys, 0.04 eV lower), at a point near k = (0.2, 0, 0.04) (2 valleys, 0.16 eV lower) and at the zone-boundary point k = (0, 0, 0.5) (one valley, 0.22 eV lower). Here k is in the reciprocal axes of the conventional cell. Valleys with a barrier of under 15 meV between them count as one."], "on_the_method": {"known_error": "In our only tests with gaps over 1 eV in r²SCAN, on three oxides and TiCoSb, whose gaps reach 2.2 eV, it fell short of all 14 measured coefficients, typically by a third."}}, "run_times": {"this_property": ["r²SCAN+SOC single point with band energies, 6 runs (24 atoms, 45 k-points): from 36 s (bands at 8 k-points) to 1.7 min (bands at 90 k-points) on 16 vCPUs (AMD EPYC), summing to 6.6 min.", "Gaussian-process model of a hybrid's correction to the bands, 3 runs: 2 to 4 s each on 4 vCPUs (AMD EPYC), summing to 9 s.", "HSE06+SOC single point with band energies, 3 runs (24 atoms, 18 k-points, light settings): from 2.8 min (bands at 9 k-points) to 3.9 min (bands at 12 k-points) on 32 vCPUs (AMD EPYC), summing to 9.4 min.", "BoltzTraP2, band interpolation and Boltzmann transport (24 atoms, 26 bands, 247 irreducible k-points): 11 s on 4 vCPUs (AMD EPYC).", "BoltzTraP2, band interpolation and search for valleys (24 atoms, 26 bands, 247 irreducible k-points): 6 s on 4 vCPUs (AMD EPYC).", "Together these used 6.8 vCPU-hours."]}}